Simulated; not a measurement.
{"formula": "CrTiSbO6", "space_group": "P4_2nm", "property": "lattice thermal conductivity", "of": {"temperature_K": 600}, "method": {"name": "the phonons' Boltzmann equation with three-phonon, four-phonon and isotope scattering but none by spins, and wave-like tunnelling between branches, on forces from r²SCAN+U", "program": "The DFT code, phono3py 4.13 and FourPhonon 1.3, with our own scripts for the force constants", "known_error": "In our test of r²SCAN near 300 K on 44 crystals that are bonded in three dimensions, it lay typically 13% above single crystals' measured values and 50% above polycrystals', and one in ten was off by a factor of 2. None of those was a metal or a magnet, or held hydrogen."}, "notes": ["The crystal is taken as perfectly ordered, and any mixing of its elements on one kind of site, as in a solid solution, would usually lower the conductivity, and greatly if their masses differ widely.", "The conductivity is a mean over directions, for the perfect lattice as it is at 0 K, whether or not that survives to this temperature.", "The force constants were fitted to the forces in 40 randomly displaced supercells, with Born charges found by perturbation theory with PBEsol+U, on the crystal as relaxed in that, with a U of 2.8 eV on Cr.", "The forces are those of the antiferromagnetic state that was calculated, at 0 K. Heat that the spins carry is left out, and so is their scattering of phonons. That scattering would lower the lattice's part, above all where the spins are disordered. In our test at 300 K, MnF₂, MnO and MnTe, and NiO and Fe₂O₃ with a U, came out at 0.7 to 1.4 times their measured conductivities, but Cr₂O₃ at 3.4 times.", "The strongest bonds set the cubic forces' share, which says little of a loosely held atom.", "The carriers' medians are weighted by the heat that each mode carries, and that of the free path needn't be the product of the other two. These medians follow whichever modes still carry the heat, so more scattering can raise them.", "Branches are counted from the lowest at each wavevector.", "The phonons' mesh has 405 wavevectors, and a listed mode's share of the heat is that of all its equivalent wavevectors together. The modes nearest Γ also stand for the longer waves that the mesh misses, so their shares, and those of the lowest frequencies, depend on the mesh.", "Tunnelling between branches is in the conductivity, and is left out of the shares of the heat and of the medians.", "The heat capacity and the diffusivity too are the vibrations' alone.", "Wavevectors q are in the reciprocal axes of the conventional cell.", "The values leave out spin–orbit coupling.", "The remaining notes are on the crystal's structure and ground state.", "In our tests on oxides, the gap in r²SCAN with a U missed measured ones by 0.5 eV on average, and was about as often too wide as too narrow.", "r²SCAN+U can choose the wrong magnetic order, or give one to a crystal that really has none."], "values": {"conductivity_W_per_m_K": 9.7, "conductivity_by_axis_W_per_m_K": {"a": 9.3, "b": 9.3, "c": 10}, "isotopically_pure_conductivity_W_per_m_K": 9.7, "conductivity_in_100_nm_grains_W_per_m_K": 6.6, "frequency_below_which_heat_is_carried_in_100_nm_grains_cm-1": {"50%": 115, "90%": 318}, "percent_of_heat_by_the_lowest_three_branches_in_100_nm_grains": 58, "lattice_thermal_diffusivity_mm2_per_s": 2.7, "isochoric_heat_capacity_MJ_per_m3_K": 3.52, "heat_carriers": {"median_free_path_nm": 36, "median_speed_km_per_s": 4.2, "median_lifetime_ps": 7.9, "percent_of_heat_capacity_that_carries_half_the_heat": 0.7}, "frequency_below_which_heat_is_carried_cm-1": {"50%": 89, "90%": 273}, "percent_of_heat_by_frequency_cm-1": {"0 to 50": 19, "50 to 100": 38, "100 to 150": 20, "150 to 200": 8, "200 to 250": 3, "250 to 300": 4, "300 to 350": 4, "over 350": 4}, "percent_of_heat_by_branch": {"1": 34, "2": 18, "3": 19, "4": 4, "5": 6, "6": 2, "7 to 54": 17}, "modes_that_carry_the_most_heat": [{"branch": 1, "at": "q = (1/9, 0, 0)", "equivalent_wavevectors": 4, "frequency_cm-1": 37, "speed_km_per_s": 4.5, "lifetime_ps": 54, "percent_of_heat": 5.1}, {"branch": 3, "at": "q = (1/9, 0, 1/5)", "equivalent_wavevectors": 8, "frequency_cm-1": 90, "speed_km_per_s": 8.1, "lifetime_ps": 10, "percent_of_heat": 5.0}, {"branch": 3, "at": "q = (0, 0, 1/5)", "equivalent_wavevectors": 2, "frequency_cm-1": 67, "speed_km_per_s": 9.0, "lifetime_ps": 27, "percent_of_heat": 4.4}, {"branch": 1, "at": "q = (1/9, 0, 1/5)", "equivalent_wavevectors": 8, "frequency_cm-1": 47, "speed_km_per_s": 4.2, "lifetime_ps": 28, "percent_of_heat": 3.7}, {"branch": 3, "at": "q = (1/9, 0, 0)", "equivalent_wavevectors": 4, "frequency_cm-1": 57, "speed_km_per_s": 7.0, "lifetime_ps": 16, "percent_of_heat": 3.7}, {"branch": 1, "at": "q = (1/9, 1/9, 1/5)", "equivalent_wavevectors": 8, "frequency_cm-1": 48, "speed_km_per_s": 3.8, "lifetime_ps": 30, "percent_of_heat": 2.9}, {"branch": 1, "at": "q = (1/9, 1/9, 0)", "equivalent_wavevectors": 4, "frequency_cm-1": 34, "speed_km_per_s": 3.0, "lifetime_ps": 73, "percent_of_heat": 2.5}, {"branch": 1, "at": "q = (0, 0, 1/5)", "equivalent_wavevectors": 2, "frequency_cm-1": 34, "speed_km_per_s": 4.6, "lifetime_ps": 59, "percent_of_heat": 2.5}], "heat_capacity_weighted_anharmonic_linewidth_percent_of_frequency": 2.4, "cubic_forces_at_classical_thermal_displacements_percent_of_harmonic": 19, "four_phonon_percent_of_heat_carrying_phonons_scattering": 6, "tunnelling_percent_of_conductivity": 8}, "structure": {"cell": {"a": 4.607, "c": 9.083}, "sites": [["Cr", "2a", 0, 0, 0], ["Ti", "2a", 0, 0, 0.3299], ["Sb", "2a", 0, 0, 0.6663], ["O", "4c", 0.1941, 0.1941, 0.4986], ["O", "4c", 0.1945, 0.1945, 0.1693], ["O", "4c", 0.1961, 0.1961, 0.8324]], "relaxed_in": "r²SCAN+U (U = 1 eV on Cr and 1.4 eV on Ti)", "starting_structure": "a calculated one from the Materials Project"}, "ground_state": {"method": "r²SCAN+U", "program": "dft", "energy_above_hull_meV_per_atom": 2, "magnetic_order": "antiferromagnetic"}, "notes_on_the_results": {"notes": ["The conductivity would be 6% higher without four-phonon scattering, and 1% higher in the relaxation-time approximation.", "Our own correction for the longest sound waves, which phono3py's mesh samples poorly, gives 14% of the conductivity.", "The grains' walls are taken to scatter every phonon. The conductivity in grains includes 0.77 W/(m K) of tunnelling, which was calculated again with the walls' scattering added to the modes' widths.", "Tunnelling isn't calculated again for the mean values without four-phonon scattering and with one isotope of each element, but is held at 0.76 W/(m K).", "By the fitted force constants, the lowest optical mode at Γ is 114 cm⁻¹, moving the atoms mostly perpendicular to c, with 64% of its kinetic energy on Sb and 28% on Ti; and the lowest mode of the waves that double the cell, at Z, is 76 cm⁻¹, moving the atoms mostly perpendicular to c, with 46% of its kinetic energy on Sb, 22% on O, 20% on Ti and 12% on Cr. A mode can be low because its atoms are heavy, so these shares needn't show which atom is held most loosely.", "A separate calculation of its harmonic spectrum, by frozen waves, found no imaginary mode at its own wavevectors."]}, "run_times": {"this_property": ["Drawing of randomly displaced supercells: 4 s on 4 vCPUs (Intel Xeon).", "r²SCAN+U single point, 44 runs (spin-polarised): from 23 s (108 atoms, 4 k-points) to 2.0 min (180 atoms, 6 k-points) on 16 vCPUs, summing to 36 min.", "PBEsol+U single point (36 atoms, 32 k-points, spin-polarised): 33 s on 4 vCPUs (AMD EPYC).", "PBEsol+U single point (36 atoms, 100 k-points, spin-polarised): 17 s on 16 vCPUs (AMD EPYC).", "PBEsol+U relaxation (36 atoms, 32 k-points, spin-polarised, 6 steps): 18 s on 16 vCPUs (AMD EPYC).", "PBEsol+U single point with band energies, 2 runs (36 atoms, 100 k-points, spin-polarised): 29 s (bands at 10 k-points) and 42 s (bands at 40 k-points) on 16 vCPUs (AMD EPYC).", "PBEsol+U DFPT permittivity and Born charges with their ground state (36 atoms, 36 k-points, further k-points of its own for the field's response, spin-polarised): 78 s on 16 vCPUs (AMD EPYC).", "phono3py and FourPhonon, phonon Boltzmann transport with three-phonon scattering and randomly sampled four-phonon processes, after a fit of force constants to given forces (18 atoms, 405 three-phonon q-points): 2.4 min on 16 vCPUs (AMD EPYC).", "Together these used 11 vCPU-hours."]}}